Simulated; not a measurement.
{"formula": "Ba3Ag2Bi4", "space_group": "C2/m", "property": "orbital make-up of the electronic states", "method": {"name": "r²SCAN+rVV10, with Löwdin's projections of the states", "program": "our DFT code", "known_error": "In our tests on 61 crystals, our DFT code and VASP agreed within 0.05 eV on a centre and 1 point on a share nine times in ten, but another choice of orbitals often changes a share by 10 to 60% of itself, and typically moves a centre by 0.1 eV, or by 0.3 for an early metal's d and 0.7 for a metal's p."}, "notes": ["Our DFT code projects the states on free atoms' orbitals, made orthogonal by Löwdin's method, and our own script averages over energy, so counts and shares are approximate.", "A shell's centre is the mean energy of the middle 80% of its filled states, over all its element's atoms, and its marks are the means around their 10% and 90% points. Its count includes its share of the bonds, so a formally empty shell has one too.", "Energies are from the Fermi level, and states are counted down to −12 eV, or −17 for Ba 5p, Bi 6s and Bi 6p. A shell may have gaps between its marks, so its centre is a mean and needn't be a level. Weight in a distant band can pull a mark far out, and the centre too.", "Densities of states are of both spins, and are converged to about 5%, except beside narrow peaks and in dips. Those at the Fermi level are averaged over about 0.1 eV, so beside a steep edge they take in its tail.", "The rest of the states lies in shells that aren't named, such as most elements' outer s, or in no orbital, as between the atoms. Most metals' empty p shells aren't projected on, so their neighbours' counts and shares take in part of that weight.", "The empty d shell of Ba is projected on for the shares, and not for the counts.", "The d shell of Ba is wide enough to take in part of the neighbours' states, so its weight at the Fermi level can be too high.", "These states are calculated without spin–orbit coupling, which would split Ba 5p and Bi 6p."], "caution": "The crystal's structure or ground state is in some doubt; see the notes after the results.", "values": {"filled_shells": {"Ba 5p": {"electrons_per_atom": 6.0, "centre_eV": -14.1, "lower_mark_eV": -14.3, "upper_mark_eV": -13.7}, "Ag 4d": {"electrons_per_atom": 9.9, "centre_eV": -4.81, "lower_mark_eV": -5.1, "upper_mark_eV": -4.1}, "Bi 6s": {"electrons_per_atom": 1.8, "centre_eV": -10.76, "lower_mark_eV": -12.0, "upper_mark_eV": -8.0}, "Bi 6p": {"electrons_per_atom": 4.2, "centre_eV": -2.18, "lower_mark_eV": -4.7, "upper_mark_eV": -0.6}}, "states_at_the_fermi_level_per_eV_per_atom": 0.083, "mean_states_per_eV_per_atom_in_ranges_from_the_fermi_level": {"−1.5 to 0 eV": 0.52, "−0.3 to 0 eV": 0.29, "0 to 0.3 eV": 0.11, "0 to 1.5 eV": 0.4}, "shares_at_the_fermi_level_percent": {"Bi 6p": 67, "Ba 5d": 18, "Ag 4d": 5, "Bi 6s": 3, "the rest": 6}, "states_at_the_fermi_level_per_eV_per_atom_of_its_element": {"Ba 5d": 0.046, "Ag 4d": 0.02, "Bi 6s": 0.005, "Bi 6p": 0.13}}, "structure": {"cell": {"a": 12.979, "b": 5.012, "c": 9.739, "beta": 106.33}, "sites": [["Ba", "2a", 0, 0, 0], ["Ba", "4i", 0.3814, 0, 0.318], ["Ag", "4i", 0.2975, 0, 0.6306], ["Bi", "4i", 0.0953, 0, 0.3845], ["Bi", "4i", 0.2864, 0, 0.9259]], "relaxed_in": "r²SCAN+rVV10", "starting_structure": "a calculated one from the Alexandria database"}, "ground_state": {"method": "r²SCAN+rVV10", "program": "our DFT code", "energy_above_hull_meV_per_atom": 68, "magnetic_order": "none"}, "notes_on_the_results": {"notes": ["Within 1.5 eV of the Fermi level the density of states, per eV and atom and averaged over about 0.1 eV, is highest (0.88) at the lower end of that range. Within 1.5 eV of the Fermi level it is lowest (0.056) at +0.05 eV.", "The remaining notes are on the crystal's structure and ground state.", "The ground state's bands, in r²SCAN+rVV10, touch or overlap only slightly, and that functional can close a real gap.", "Spin–orbit coupling takes the ground state's density of states at the Fermi level from 0.08 to 0.11 per eV per atom."]}, "run_times": {"this_property": ["Our DFT code, r²SCAN+rVV10 single point with density of states, 2 runs (9 atoms, 256 k-points, 1,372-point k-mesh for the density of states): 35 s to 2.0 min each on 16 vCPUs.", "Of these, the runs added for the analysis of the shells (methods run: r²SCAN+rVV10) used 9.3 vCPU-minutes.", "Of these, the runs added for the analysis of the Fermi level (methods run: r²SCAN+rVV10) used 33 vCPU-minutes.", "A calculation may also rest on runs that weren't added for it."]}}